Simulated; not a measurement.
{"material": "Pmmn Cu₃Sn(001) on Pnma CoB(110)", "family": "joints between two conductors", "design": {"substrate": "CoB", "film": "Cu3Sn", "fit": 1}, "method": "One abrupt interface between two stoichiometric slabs in vacuum, at 0 K, with the film strained to the substrate. Indices are on the axes of each space group's standard setting. Each crystal was relaxed beforehand in r²SCAN+rVV10 in VASP. The learned potential PET-MAD ranked its faces and endings, and with D3 chose the arrangement, and but for magnetic metals and some other magnets set the film's thinning and inner displacements and each slab's far face, which DFT holds as they are. r²SCAN+rVV10 in our DFT code (PAW, 480 eV, dipole correction) relaxed up to 6 Å on each side of the interface, and the same atoms of each slab alone, for up to three pairs of endings. The values are those of the pair with the highest work of separation less the cost of its two cuts, which is the potential's less what the bare slabs gain in DFT.", "check_against_measurements": {"summary": "The works were compared with published values for 30 pairs. The 6 pairs of solid elements, whose values rest on estimated surface energies, were 0.27 J/m² off (root mean square), but the 24 of a metal on a carbide, nitride or boride, mostly measured as liquid drops and then raised by 28% (the median by which the solid metals' calculated surface energies exceed their liquids' measured surface tensions), were 1.3 J/m² too high on average, and their differences hardly beat predicting none (1.15 against 1.26 J/m²). The work functions of 41 faces, nearly all of elements, were 0.31 eV off, and 0.11 eV too low on average. Works between other compounds, and the distance, are unchecked. About a fifth of the library was added after this comparison: most of its magnets, ordered alloys and semimetals, every crystal of over 24 atoms, and those with Pr, Nd or a noble gas.", "properties": {"work of separation": {"bar": "missed, with an error in a change of 1.18 J/m², against a bar of 0.45 and 1.44 for predicting no change", "least_change_taken_as_resolved": "1.45 J/m²"}, "contact potential": {"bar": "missed, with an error in a change of 0.41 eV, against a bar of 0.30 and 0.82 for predicting no change", "least_change_taken_as_resolved": "0.45 eV"}}}, "warnings": ["Nothing tests how far the two crystals would react in time, or whether this interface could be grown. Other faces, endings or oxygen contents can give very different values."], "substrate": {"formula": "CoB", "space_group": "Pnma", "lattice_lengths_A": [5.106, 3.041, 3.88], "face": "(110)", "cells_in_the_ending": 1, "outer_planes_before_relaxing": "B, Co at 0.4 Å, Co at 0.8 Å, B₂ at 1.2 Å (the cut goes through a plane of B₂, and leaves it partly filled, with B)", "on_the_relaxed_bare_face": "each element's outermost atom lies at a depth of 0.0 Å for B and 0.3 Å for Co", "bare_work_function_eV": 5.3}, "film": {"formula": "Cu3Sn", "space_group": "Pmmn", "lattice_lengths_A": [4.282, 5.459, 4.757], "face": "(001)", "cells_in_the_ending": 1, "outer_planes_before_relaxing": "CuSn, Cu₂ at 0.9 Å, Cu₂ at 2.4 Å", "on_the_relaxed_bare_face": "each element's outermost atom lies at a depth of 0.0 Å for Sn and 0.5 Å for Cu", "note": "The lattice lengths are the unstrained crystal's, and the bare levels the strained film's.", "bare_work_function_eV": 4.62}, "fit": "3 cells of Cu₃Sn(001) on 3 of CoB(110), with [110] along [1-11], in 69.2 Å² and 168 atoms; the film is strained by +2.6% and −3.9% in the plane and +1.1% along its normal", "values": {"work_of_separation_J_per_m2": 2.9, "shortest_distance_across_A": 2.07, "contact_potential_eV": -0.68}, "standard_errors": {"work_of_separation_J_per_m2": 0.08, "contact_potential_eV": 0.04, "shortest_distance_across_A": 0.03}, "definitions": {"work_of_separation_J_per_m2": "The energy to part the interface into two relaxed slabs, with the film still strained.", "shortest_distance_across_A": "The shortest distance between an atom of the substrate and one of the film.", "contact_potential_eV": "The film's work function less the substrate's, on the bare faces that join.", "standard_errors": "Rough allowances for tied endings, a field in a slab, charge in r²SCAN's bands or a semimetal's gap on the k-mesh. They aren't statistical, and leave out the method's own error."}, "search": ["the learned potential PET-MAD, with D3's dispersion, relaxed 32 placings of 2 pairs of endings, and has a work of separation of 3.06 J/m² for this one", "CoB ends, before relaxing and in one cell of its face, in B, Co at 0.4 Å, Co at 0.8 Å, B₂ at 1.2 Å (the cut goes through a plane of B₂, and leaves it partly filled, with B)", "Cu₃Sn ends, before relaxing and in one cell of its face, in CuSn, Cu₂ at 0.9 Å, Cu₂ at 2.4 Å"], "other_endings": ["in the same DFT with CoB ending in Co, B₂ at 0.5 Å, Co at 0.9 Å, Co at 1.3 Å, which ranks 0.05 J/m² behind: contact potential −0.61 eV and work of separation 2.75 J/m², with a bare work function of 5.23 eV for CoB and Cu–B nearest across (its joined cell's furthest atom, of Cu, moved 0.89 Å)", "another pair of endings ties with the first, in this ranking or in the potential's alone, so its values could have come first"], "bonding": "shortest distance across 2.07 Å (Cu–B, the film's atom first); contacts within 1.17 times their covalent radii and 0.7 Å of both atoms' shortest: Cu–B 14.5 per nm² at 2.07–2.44 Å, Cu–Co 17.3 per nm² at 2.38–2.89 Å, Sn–B 4.3 per nm² at 2.40–2.54 Å, Sn–Co 5.8 per nm² at 2.47–2.56 Å", "structure": {"cell_A": [[3.88, 5.943, 0.0], [-7.76, 5.943, 0.0], [0.0, 0.0, 38.4]], "symbols": "B Co Co B B Co Co B B Co Co B B Co Co B B Co Co B B Co Co B B Co Co B B Co Co B B Co Co B B Co Co B B Co Co B B Co Co B B Co Co B B Co Co B B Co Co B B Co Co B B Co Co B B Co Co B B Co Co B B Co Co B B Co Co B B Co Co B B Co Co B B Co Co B Sn Cu Cu Cu Cu Cu Cu Sn Sn Cu Cu Cu Cu Cu Cu Sn Sn Cu Cu Cu Cu Cu Cu Sn Sn Cu Cu Cu Cu Cu Cu Sn Sn Cu Cu Cu Cu Cu Cu Sn Sn Cu Cu Cu Cu Cu Cu Sn Sn Cu Cu Cu Cu Cu Cu Sn Sn Cu Cu Cu Cu Cu Cu Sn Sn Cu Cu Cu Cu Cu Cu Sn", "substrate_atoms": 96, "positions_from_the_learned_potential_A": [[-6.37, 6.05, 7.16], [-4.37, 5.48, 7.49], [-3.36, 7.7, 7.91], [-1.43, 7.16, 8.01], [-3.4, 9.7, 8.22], [-1.45, 9.09, 8.66], [-6.32, 5.45, 9.08], [-4.38, 4.82, 9.36], [-2.4, 7.49, 9.6], [-0.5, 6.84, 10.0], [-3.4, 9.21, 10.32], [-1.46, 8.57, 10.69], [-3.41, 11.21, 10.89], [-5.34, 4.63, 11.28], [-2.43, 6.99, 11.63], [-0.49, 6.33, 12.01], [-2.43, 9.02, 12.18], [-0.48, 8.37, 12.56], [-3.41, 10.71, 12.94], [-5.36, 4.14, 13.3], [-3.41, 6.8, 13.49], [-1.46, 6.17, 13.84], [-2.44, 8.52, 14.21], [-0.46, 7.86, 14.58], [-2.44, 10.55, 14.79], [-4.37, 3.97, 15.09], [-3.39, 6.3, 15.5], [-5.32, 5.67, 15.86], [-3.37, 8.24, 16.1], [-1.42, 7.66, 16.33], [-2.36, 9.93, 16.73], [-4.36, 3.45, 17.04], [1.39, 6.05, 7.16], [3.39, 5.48, 7.49], [0.52, 1.76, 7.91], [-5.31, 7.16, 8.01], [0.48, 3.75, 8.22], [-5.33, 9.09, 8.66], [1.44, 5.45, 9.08], [-4.38, 10.76, 9.36], [-6.28, 7.49, 9.6], [-4.38, 6.84, 10.0], [0.48, 3.27, 10.32], [-5.34, 8.57, 10.69], [0.47, 5.27, 10.89], [2.42, 4.63, 11.28], [-6.31, 6.99, 11.63], [-4.37, 6.33, 12.01], [1.45, 3.08, 12.18], [-4.37, 8.37, 12.56], [0.48, 4.77, 12.94], [2.41, 4.13, 13.33], [0.47, 0.86, 13.5], [-5.35, 6.16, 13.85], [1.45, 2.57, 14.25], [-4.37, 7.86, 14.61], [1.45, 4.59, 14.83], [-4.37, 9.89, 15.2], [-7.28, 6.29, 15.53], [2.37, 5.67, 15.95], [0.45, 2.3, 16.14], [-5.31, 7.66, 16.44], [1.45, 3.94, 16.78], [-4.27, 9.23, 17.26], [-2.49, 6.05, 7.16], [-0.49, 5.48, 7.49], [0.52, 7.7, 7.91], [-1.43, 1.22, 8.01], [-3.4, 3.75, 8.22], [-1.45, 3.15, 8.66], [-2.44, 5.45, 9.08], [-0.5, 4.82, 9.36], [1.48, 7.49, 9.6], [-0.5, 0.89, 10.0], [-3.4, 3.27, 10.32], [-1.46, 2.63, 10.69], [-3.41, 5.27, 10.89], [-1.46, 4.63, 11.28], [1.45, 6.99, 11.63], [-0.49, 0.39, 12.01], [-2.43, 3.08, 12.18], [-0.48, 2.42, 12.57], [-3.4, 4.78, 12.92], [-1.46, 4.14, 13.31], [0.49, 6.79, 13.49], [2.41, 6.14, 13.87], [-2.41, 2.57, 14.22], [-0.5, 1.9, 14.63], [-2.42, 4.63, 14.78], [-0.49, 3.97, 15.16], [0.48, 6.28, 15.5], [-1.46, 5.69, 15.92], [0.51, 8.27, 16.07], [-1.48, 1.67, 16.46], [-2.47, 4.08, 16.71], [-0.6, 3.41, 17.1], [-4.09, 9.07, 31.24], [-1.5, 10.06, 30.8], [0.41, 8.55, 30.27], [-2.12, 7.6, 30.27], [-4.03, 4.62, 28.77], [-2.86, 9.55, 28.77], [-3.44, 7.09, 28.14], [-0.86, 8.08, 27.88], [-4.09, 9.07, 26.38], [-1.51, 10.06, 26.18], [0.41, 8.57, 25.48], [-2.13, 7.58, 25.48], [-4.07, 4.61, 24.0], [-2.82, 9.56, 24.0], [-3.46, 7.11, 23.33], [-0.88, 8.08, 23.08], [-4.0, 9.07, 21.55], [-5.41, 4.17, 21.2], [0.46, 8.53, 20.81], [-2.13, 7.55, 20.62], [-4.15, 4.14, 18.97], [-2.89, 9.52, 19.14], [-3.32, 7.26, 18.06], [-0.46, 7.41, 18.61], [2.38, 7.09, 31.24], [1.09, 2.13, 30.8], [-4.76, 6.57, 30.27], [-7.3, 5.62, 30.27], [-5.32, 8.59, 28.77], [-0.27, 1.63, 28.77], [3.02, 5.11, 28.14], [-6.03, 6.1, 27.88], [2.37, 7.09, 26.38], [1.08, 2.13, 26.18], [-4.76, 6.59, 25.48], [-7.3, 5.6, 25.48], [-5.36, 8.57, 24.0], [-0.24, 1.64, 24.0], [3.03, 5.07, 23.35], [-6.04, 6.12, 22.96], [-1.38, 1.18, 21.72], [1.16, 2.18, 21.06], [-4.59, 6.64, 20.46], [-7.35, 5.76, 20.36], [-5.28, 8.71, 19.0], [0.2, 1.8, 18.37], [3.36, 5.29, 17.76], [-5.73, 5.98, 18.26], [-2.8, 5.11, 31.24], [-0.21, 6.09, 30.8], [1.7, 4.59, 30.27], [-0.83, 3.64, 30.27], [1.15, 6.6, 28.77], [-1.57, 5.59, 28.77], [-2.15, 3.13, 28.14], [0.44, 4.12, 27.88], [-2.8, 5.11, 26.38], [-0.21, 6.1, 26.18], [1.7, 4.61, 25.48], [-0.83, 3.62, 25.48], [1.11, 6.59, 24.0], [-1.53, 5.6, 24.0], [-2.16, 3.13, 23.34], [0.44, 4.1, 23.16], [-2.89, 5.11, 21.66], [-0.22, 6.07, 21.38], [1.88, 4.68, 20.98], [-0.91, 3.61, 20.92], [2.0, 6.59, 19.25], [-2.08, 5.42, 19.16], [-1.94, 2.98, 18.75], [0.42, 4.54, 18.93]], "relaxed_positions_A": [[-6.37, 6.05, 7.16], [-4.37, 5.48, 7.49], [-3.36, 7.7, 7.91], [-1.43, 7.16, 8.01], [-3.4, 9.7, 8.22], [-1.45, 9.09, 8.66], [-6.32, 5.45, 9.08], [-4.38, 4.82, 9.36], [-2.4, 7.49, 9.6], [-0.5, 6.84, 10.0], [-3.4, 9.21, 10.32], [-1.46, 8.57, 10.69], [-3.41, 11.21, 10.89], [-5.34, 4.63, 11.28], [-2.43, 6.99, 11.63], [-0.49, 6.33, 12.01], [-2.43, 9.02, 12.18], [-0.49, 8.38, 12.56], [-3.4, 10.71, 12.95], [-5.35, 4.15, 13.31], [-3.4, 6.82, 13.49], [-1.45, 6.19, 13.86], [-2.45, 8.53, 14.22], [-0.47, 7.89, 14.59], [-2.45, 10.56, 14.81], [-4.38, 3.99, 15.13], [-3.39, 6.31, 15.53], [-5.33, 5.69, 15.89], [-3.36, 8.28, 16.11], [-1.41, 7.72, 16.36], [-2.37, 9.98, 16.8], [-4.37, 3.51, 17.08], [1.39, 6.05, 7.16], [3.39, 5.48, 7.49], [0.52, 1.76, 7.91], [-5.31, 7.16, 8.01], [0.48, 3.75, 8.22], [-5.33, 9.09, 8.66], [1.44, 5.45, 9.08], [-4.38, 10.76, 9.36], [-6.28, 7.49, 9.6], [-4.38, 6.84, 10.0], [0.48, 3.27, 10.32], [-5.34, 8.57, 10.69], [0.47, 5.27, 10.89], [2.42, 4.63, 11.28], [-6.31, 6.99, 11.63], [-4.37, 6.33, 12.01], [1.45, 3.08, 12.18], [-4.38, 8.38, 12.57], [0.49, 4.77, 12.95], [2.42, 4.13, 13.34], [0.48, 0.87, 13.5], [-5.34, 6.19, 13.86], [1.42, 2.58, 14.27], [-4.38, 7.88, 14.61], [1.44, 4.61, 14.84], [-4.38, 9.9, 15.23], [-7.29, 6.3, 15.55], [2.38, 5.7, 15.96], [0.46, 2.33, 16.15], [-5.31, 7.69, 16.44], [1.45, 3.98, 16.83], [-4.3, 9.28, 17.25], [-2.49, 6.05, 7.16], [-0.49, 5.48, 7.49], [0.52, 7.7, 7.91], [-1.43, 1.22, 8.01], [-3.4, 3.75, 8.22], [-1.45, 3.15, 8.66], [-2.44, 5.45, 9.08], [-0.5, 4.82, 9.36], [1.48, 7.49, 9.6], [-0.5, 0.89, 10.0], [-3.4, 3.27, 10.32], [-1.46, 2.63, 10.69], [-3.41, 5.27, 10.89], [-1.46, 4.63, 11.28], [1.45, 6.99, 11.63], [-0.49, 0.39, 12.01], [-2.43, 3.08, 12.18], [-0.5, 2.43, 12.57], [-3.39, 4.78, 12.94], [-1.46, 4.14, 13.32], [0.5, 6.81, 13.49], [2.43, 6.16, 13.87], [-2.42, 2.58, 14.24], [-0.51, 1.92, 14.65], [-2.43, 4.63, 14.8], [-0.5, 4.0, 15.21], [0.48, 6.31, 15.52], [-1.46, 5.73, 15.92], [0.52, 8.33, 16.09], [-1.49, 1.71, 16.5], [-2.46, 4.12, 16.78], [-0.59, 3.42, 17.13], [-4.06, 9.08, 31.4], [-1.47, 10.07, 30.96], [0.44, 8.57, 30.43], [-2.09, 7.61, 30.43], [-4.0, 4.64, 28.93], [-2.83, 9.56, 28.93], [-3.41, 7.1, 28.3], [-0.83, 8.09, 28.04], [-4.06, 9.08, 26.54], [-1.48, 10.07, 26.34], [0.44, 8.59, 25.64], [-2.1, 7.6, 25.64], [-4.04, 4.63, 24.16], [-2.79, 9.58, 24.16], [-3.43, 7.14, 23.5], [-0.82, 8.11, 23.17], [-3.98, 9.08, 21.66], [-5.38, 4.24, 21.24], [0.49, 8.56, 20.85], [-2.04, 7.65, 20.67], [-4.14, 4.17, 19.02], [-2.88, 9.57, 19.21], [-3.31, 7.32, 18.08], [-0.42, 7.42, 18.61], [2.41, 7.1, 31.4], [1.12, 2.15, 30.96], [-4.73, 6.59, 30.43], [-7.27, 5.63, 30.43], [-5.29, 8.6, 28.93], [-0.24, 1.64, 28.93], [3.05, 5.12, 28.3], [-6.0, 6.11, 28.04], [2.41, 7.1, 26.54], [1.11, 2.15, 26.34], [-4.73, 6.61, 25.64], [-7.27, 5.62, 25.64], [-5.33, 8.59, 24.16], [-0.21, 1.66, 24.16], [3.05, 5.08, 23.51], [-6.01, 6.16, 23.01], [-1.37, 1.18, 21.85], [1.18, 2.17, 21.02], [-4.44, 6.69, 20.43], [-7.36, 5.79, 20.4], [-5.27, 8.77, 19.02], [0.19, 1.82, 18.41], [3.35, 5.35, 17.82], [-5.72, 6.02, 18.31], [-2.77, 5.12, 31.4], [-0.18, 6.11, 30.96], [1.73, 4.61, 30.43], [-0.8, 3.65, 30.43], [1.18, 6.62, 28.93], [-1.54, 5.6, 28.93], [-2.12, 3.14, 28.3], [0.47, 4.13, 28.04], [-2.77, 5.12, 26.54], [-0.18, 6.11, 26.34], [1.73, 4.63, 25.64], [-0.8, 3.64, 25.64], [1.14, 6.61, 24.16], [-1.5, 5.62, 24.16], [-2.13, 3.14, 23.5], [0.46, 4.11, 23.24], [-2.85, 5.15, 21.82], [-0.18, 6.09, 21.42], [1.9, 4.67, 21.03], [-0.9, 3.62, 21.01], [2.01, 6.63, 19.38], [-2.12, 5.5, 19.3], [-1.91, 3.04, 18.83], [0.4, 4.57, 18.98]], "largest_force_eV_per_A": 0.033}, "run_times": ["structure search with the learned potential PET-MAD and D3 (168 atoms): 330 s on 16 vCPUs (AMD EPYC).", "r²SCAN+rVV10 relaxation of a slab in our DFT code, 5 runs (72 to 168 atoms): 49 to 949 s each on 16 vCPUs (AMD EPYC, Intel Xeon).", "r²SCAN+rVV10 single point of a slab in our DFT code, 2 runs (168 atoms): 336 to 347 s each on 60 vCPUs (Intel Xeon).", "r²SCAN+rVV10 single point of a slab in our DFT code, 3 runs (72 to 96 atoms): 82 to 126 s each on 16 vCPUs (AMD EPYC)."]}